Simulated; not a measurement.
{"formula": "K3Hg2SbO6", "space_group": "C2/m", "property": "relaxed structure and formation energy", "method": {"name": "r²SCAN", "program": "dft", "known_error": "On oxides and halides in our tests, it missed measured formation enthalpies by 0.07 eV per atom and volumes by 1% on average. Its competing phases and elements may have used any of our builds. Put on one zero, their energies agreed within 0.13 meV per atom in nine of ten, but about one magnetic run in fifty ended in another state."}, "notes": ["The values with spin–orbit coupling rest on a further run, with no atom moved. All the others leave it out.", "The hull is built from a list of measured and predicted phases of these elements, in the same method. Most of those were relaxed by a learned potential and then loosely by DFT, which in a few left the potential's cell as it was.", "A label such as K1 counts that element's sites, in the structure's order.", "Our list of phases has no other structure of this formula, so none was compared.", "The gap in r²SCAN is typically 20 to 30% too narrow, by our tests."], "values": {"formation_energy_eV_per_atom": -1.299, "energy_above_hull_meV_per_atom": 11, "cohesive_energy_eV_per_atom": 3.22, "band_gap_eV": 1.83, "gap_is_direct": false, "least_direct_gap_eV": 2.19, "density_g_per_cm3": 6.41, "volume_Å3_per_atom": 15.89, "magnetic_order": "none", "formation_energy_with_spin_orbit_eV_per_atom": -1.296, "band_gap_with_spin_orbit_eV": 1.83, "least_direct_gap_with_spin_orbit_eV": 2.19, "dimensions_of_bonding": 3, "is_polar": false, "nearest_neighbours_Å": {"Sb–O": 1.94, "Hg–O": 2.08, "K–O": 2.6}, "neighbours": {"K1": "6 O at 2.72 Å", "K2": "6 O (2 at 2.60, 2 at 2.67 and 2 at 3.09 Å)", "Hg": "6 O (2 at 2.08, 2 at 2.68 and 2 at 2.82 Å, the nearest two 170° apart)", "Sb": "6 O (2 at 1.94 and 4 at 2.09 Å) [SbO₆ octahedron]", "O1": "1 Sb at 1.94 Å, 3 K (2 at 2.60 and 1 at 2.72 Å) and 2 Hg at 2.68 Å", "O2": "2 Hg at 2.08 and 2.82 Å, 1 Sb at 2.09 Å and 3 K (1 at 2.67, 1 at 2.72 and 1 at 3.09 Å)"}, "shortest_distances_of_other_pairs_Å": {"K–K": 3.3, "Hg–Hg": 3.31, "Hg–Sb": 3.33, "K–Hg": 3.47, "K–Sb": 3.63}, "lowest_mixture_of_other_formulas": [{"formula": "K2HgO2", "space_group": "I4/mmm", "share_of_atoms": 0.417, "formation_energy_eV_per_atom": -1.197, "structure_is_from": "the Materials Project"}, {"formula": "KSbO3", "space_group": "Pn-3", "share_of_atoms": 0.417, "formation_energy_eV_per_atom": -1.786, "structure_is_from": "the Materials Project"}, {"formula": "HgO", "space_group": "Pnma", "share_of_atoms": 0.167, "formation_energy_eV_per_atom": -0.403, "structure_is_from": "the Materials Project"}], "energy_above_that_mixture_meV_per_atom": 11}, "structure": {"cell": {"a": 5.783, "b": 11.065, "c": 6.105, "beta": 102.52}, "sites": [["K", "2a", 0, 0, 0], ["K", "4g", 0, 0.3218, 0], ["Hg", "4h", 0, 0.1497, 0.5], ["Sb", "2d", 0, 0.5, 0.5], ["O", "4i", 0.3252, 0, 0.7378], ["O", "8j", 0.2248, 0.3665, 0.6691]], "relaxed_in": "r²SCAN", "before_relaxation": {"source": "a guess, made by putting other elements into a known structure and scaling its cell", "space_group": "C2/m", "cell": {"a": 6, "b": 10.384, "c": 6.553, "beta": 107.78}, "sites": [["K", "2a", 0, 0, 0], ["K", "4g", 0, 0.3258, 0], ["Hg", "4h", 0, 0.166, 0.5], ["Sb", "2d", 0, 0.5, 0.5], ["O", "4i", 0.2743, 0, 0.6894], ["O", "8j", 0.2084, 0.3546, 0.6869]]}}, "notes_on_the_results": {"notes": ["DFT reaches this structure both by itself and after a learned potential has taken the relaxation's first steps. No distortion of lower symmetry was looked for, except any that an order of spins or orbitals brings, so the crystal may be unstable against one.", "Through its 6 O, Hg shares edges with 3 Hg and 3 Sb. Through its 6 O, Sb shares edges with 6 Hg. That count leaves out K.", "The formation energy is relative to bcc K, solid Hg, rhombohedral Sb and O₂ molecules.", "No moments survive from a start with parallel spins.", "The band gap is indirect, from a point near k = (0, 0.5, 0.5) to Γ. The least direct gap lies at a point near k = (0, 0.13, 0). Here k is in the reciprocal axes of the conventional cell."]}, "run_times": {"relaxation_and_ground_state": ["The learned potential PET-MAD, first guess at the structure, which DFT may not use (12 atoms): 15 s on 4 vCPUs (Intel Xeon).", "r²SCAN single point, 4 runs (12 atoms): from 13 s (36 k-points) to 30 s (200 k-points) on 4 vCPUs (Intel Xeon), summing to 93 s.", "r²SCAN relaxation, 3 runs (12 atoms): from 14 s (36 k-points, 2 steps) to 29 s (32 k-points, 10 steps) on 4 vCPUs (Intel Xeon), summing to 66 s.", "r²SCAN single point with band energies (12 atoms, 45 k-points, bands at 95 k-points): 8 s on 16 vCPUs (Intel Xeon).", "r²SCAN single point with band energies, 2 runs (12 atoms, 45 k-points): 14 s (bands at 14 k-points) and 15 s (bands at 15 k-points) on 4 vCPUs (Intel Xeon).", "r²SCAN+SOC single point with band energies (12 atoms, 36 k-points, bands at 13 k-points): 10 s on 16 vCPUs (Intel Xeon).", "Together these used 18 vCPU-minutes."]}}